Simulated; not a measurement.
{"material": "amorphous SiO₂/largely crystalline HfO₂ with an oxide layer of 50% Sr and 50% Ta", "family": "dipole layers between amorphous silica and largely crystalline hafnia", "design": {"dopant": "Ta", "codopant": "Sr", "share": 50}, "added_cations_1e14_per_cm2": {"Sr": 3.63, "Ta": 3.63}, "method": "Learned potentials made this structure. NEP89 quenched the two films, and PET-MAD relaxed them, and then, with every mass set to 25 u, melted the middle of the stack at 5000 K, held it at 3200 K for 4.5 ps, cooled it to 1400 K in 9 ps and then to 100 K, and relaxed it. r²SCAN at 500 eV (PAW, Γ point, dipole correction) then relaxed it for up to 12 steps, towards 0.12 eV/Å. Atoms tagged 0 stayed where the potentials put them, and those tagged 2 moved as one body. The undoped stacks' and crystalline oxides' values were calculated beforehand in the DFT code, with the same PAW files. A threshold shift is the vacuum step of a blank, which is the same stack with a layer of HfO₂, less this stack's.", "check_against_measurements": "This method missed its check: for six elements, differences between mean shifts were 0.32 V off, where 0.25 was allowed and predicting no change gives 0.44. That supports a large change's direction, and not its size. The other quantities are unchecked. Measured with Sr alone, in other stacks: the most negative of five caps of unknown dose (Kirsch et al., Applied Physics Letters, 2008), whose shifts were 0.25 to 0.6 V in size (Sivasubramani et al., VLSI Symposium 2007).", "limits": "There is no silicon channel, gate metal or fixed charge, and the layer was put at the interface by hand. The potentials have no explicit long-range electrostatics. PET-MAD's energies favour large dipoles more than r²SCAN's do, so it probably exaggerates differences between layers. The slab's free faces can set its gap. The melt's height is fixed by an assumed volume for each oxide, which the added thickness mostly repeats.", "note": "This is one small glass. Its step scatters from glass to glass by 0.6 to 1.2 V, depending on the layer, so only the mean of many is a prediction. A state's shares are as the DFT code divides it among the atoms, and another division would give other shares.", "zero_of_the_shifts": "The blank only adds HfO₂ to HfO₂, which should shift nothing, yet its vacuum step lies 0.26 ± 0.05 V from that of the stack with no layer, for an unknown cause. So the zero of these shifts is unsure by about that much, and those from the blank were mostly more negative than the measured ones.", "threshold_shift_of_all_cells_V": {"mean": -0.627, "standard_error": 0.074, "cells": 128, "mean_from_the_stack_with_no_layer": -0.362}, "r2SCAN": {"vacuum_step_hafnia_less_silica_eV": 0.021, "slab_gap_eV": 3.577, "highest_filled_state_shares": {"O": 0.95, "Si": 0.0, "Hf": 0.05, "Ta": 0.0, "Sr": 0.0}, "lowest_empty_state_shares": {"O": 0.57, "Si": 0.42, "Hf": 0.0, "Ta": 0.0, "Sr": 0.01}, "threshold_shift_V": -1.614, "largest_force_left_eV_per_angstrom": 0.611, "dopants": {"Sr": {"effective_coordination_number": 4.68, "oxygen_bond_angstrom": 2.493, "share_of_its_oxygens_on_Si": 0.55, "share_of_its_oxygens_on_Hf": 0.4}, "Ta": {"effective_coordination_number": 4.62, "oxygen_bond_angstrom": 1.931, "share_of_its_oxygens_on_Si": 0.45, "share_of_its_oxygens_on_Hf": 0.45}}, "Si_O_Si_bridges": 40, "oxygens_on_one_Si": 15, "O_O_bonds": 0}, "structure_from_the_learned_potentials": {"cell_angstrom": [10.5, 10.5, 30.0], "elements": "O O O Si O O Si O O Si Si Si O O Si Si O Si O Si O Si Si Si O O Si O Si O O O Si Si O O Si O O Si O O Si O O O O O O O O O O Si O Si Si O O Si O O O O O O O O Si O O O O O O O Hf Hf Hf Hf Hf Hf O Hf O Hf O O O O Hf O Hf O O O Hf O O Hf O O O O O O Hf Hf O O O O Hf Hf O O O O O O O O O O Hf O O O O O Hf Hf Hf Hf O Hf O Hf O O O O O Hf Ta O Ta O Sr O O O O Sr Ta Sr O O O O O O Sr Ta O O", "tags": "1001000010000011101111011111001000101000010000101111001100011000011101012112222121111112122211222211221111112121212121112122212122112222121212211111111111111111111111", "positions_angstrom": [[8.415, 3.91, 16.204], [1.394, 6.51, 7.723], [8.62, 4.161, 5.466], [1.6, 3.997, 11.743], [8.257, 10.079, 9.006], [5.277, 7.773, 5.938], [3.845, 8.242, 6.506], [9.301, 0.424, 6.904], [10.083, 9.595, 10.945], [4.896, 7.31, 9.216], [1.675, 0.043, 9.091], [8.517, 4.153, 8.594], [9.757, 8.275, 7.637], [2.667, 0.768, 8.054], [8.461, 9.827, 10.551], [0.699, 1.995, 14.077], [4.517, 4.612, 14.83], [6.628, 7.547, 6.792], [4.356, 6.091, 10.141], [3.676, 9.254, 11.196], [4.209, 10.081, 12.409], [9.712, 10.364, 12.376], [4.367, 3.67, 6.508], [8.204, 7.914, 12.543], [9.154, 6.671, 12.019], [2.319, 3.012, 10.768], [9.674, 5.832, 10.708], [2.892, 7.816, 11.635], [2.022, 5.938, 6.341], [6.277, 7.185, 8.358], [0.204, 4.759, 11.336], [3.202, 4.806, 6.374], [3.911, 0.792, 7.044], [8.727, 9.536, 7.555], [1.838, 1.309, 15.002], [3.847, 7.892, 8.11], [8.807, 5.46, 15.956], [3.892, 2.138, 6.086], [4.679, 3.568, 8.098], [0.535, 7.675, 8.444], [0.061, 2.708, 6.635], [9.878, 2.364, 14.867], [7.195, 4.681, 6.136], [7.486, 8.92, 6.724], [1.434, 8.998, 8.688], [0.747, 5.16, 5.624], [7.645, 8.558, 11.146], [3.81, 9.864, 6.263], [10.437, 6.93, 9.78], [8.34, 0.515, 11.701], [9.256, 9.035, 13.289], [7.022, 4.641, 13.613], [7.202, 4.192, 7.674], [10.064, 4.243, 6.285], [8.472, 5.005, 9.969], [3.74, 6.37, 11.665], [5.148, 2.332, 9.026], [7.341, 6.294, 6.075], [0.371, 0.977, 8.89], [3.511, 5.576, 15.701], [2.576, 10.327, 10.456], [2.702, 7.331, 5.751], [9.688, 4.899, 7.737], [8.979, 2.593, 8.71], [5.714, 4.137, 5.658], [1.366, 3.223, 13.198], [7.132, 7.539, 13.625], [5.477, 2.332, 10.506], [9.943, 1.676, 7.759], [4.877, 6.375, 12.763], [5.21, 1.019, 8.04], [4.862, 8.628, 10.221], [10.003, 0.936, 24.534], [9.884, 5.714, 17.227], [8.238, 4.514, 19.069], [1.254, 3.329, 22.518], [3.006, 4.746, 23.0], [1.254, 2.084, 24.106], [8.259, 7.328, 24.109], [9.874, 5.833, 19.33], [6.506, 4.748, 22.999], [8.469, 2.96, 20.296], [4.701, 9.565, 18.845], [8.274, 8.477, 20.376], [3.214, 4.697, 17.024], [3.148, 0.504, 19.212], [4.97, 4.411, 18.865], [8.265, 8.578, 22.527], [0.324, 0.795, 12.975], [1.255, 5.857, 22.719], [10.006, 9.993, 23.012], [1.257, 8.578, 22.526], [1.267, 3.29, 20.432], [2.891, 7.248, 20.23], [10.009, 8.625, 24.489], [3.005, 8.627, 24.482], [8.255, 2.082, 24.104], [3.003, 3.379, 24.474], [9.852, 6.284, 14.983], [6.58, 5.771, 19.344], [10.004, 3.378, 24.48], [4.754, 0.608, 22.715], [9.972, 9.707, 20.863], [1.539, 9.857, 18.706], [6.475, 9.776, 20.851], [3.186, 4.528, 20.794], [4.669, 8.267, 20.453], [3.201, 5.613, 18.937], [4.757, 5.861, 22.711], [10.01, 4.468, 20.927], [6.502, 3.378, 24.47], [2.946, 2.043, 20.468], [3.003, 9.995, 23.008], [6.614, 0.491, 19.169], [3.01, 6.184, 24.528], [6.429, 4.496, 20.922], [8.257, 0.605, 22.72], [0.446, 7.493, 18.514], [10.261, 2.116, 20.026], [2.39, 1.563, 17.666], [3.004, 0.938, 24.53], [6.421, 7.216, 20.738], [1.253, 0.606, 22.721], [4.752, 3.334, 22.516], [6.504, 9.996, 23.008], [8.167, 6.997, 18.918], [6.506, 6.184, 24.527], [4.957, 6.988, 18.621], [8.261, 3.329, 22.518], [8.257, 5.858, 22.716], [1.41, 0.119, 16.68], [4.875, 3.095, 20.41], [4.753, 2.084, 24.1], [4.758, 7.331, 24.106], [10.006, 6.183, 24.532], [10.006, 4.744, 23.004], [7.965, 9.614, 18.722], [1.257, 7.33, 24.11], [4.909, 1.638, 18.778], [6.508, 8.626, 24.48], [3.009, 9.731, 20.892], [4.756, 8.583, 22.524], [6.502, 0.938, 24.528], [1.083, 8.565, 20.283], [4.452, 8.361, 17.068], [7.286, 1.136, 15.841], [8.69, 2.008, 16.485], [4.551, 6.878, 15.729], [3.839, 1.837, 12.224], [1.272, 4.804, 19.042], [2.052, 6.118, 15.173], [7.348, 6.212, 15.931], [9.938, 0.546, 16.756], [4.335, 2.608, 16.583], [6.101, 5.94, 14.279], [8.311, 9.0, 16.282], [7.997, 1.914, 18.398], [2.553, 5.328, 12.093], [6.679, 1.938, 20.612], [0.571, 8.615, 15.948], [9.997, 7.218, 20.766], [5.987, 9.042, 16.499], [0.873, 7.081, 13.28], [0.876, 6.958, 16.663], [3.239, 9.63, 16.454], [2.634, 7.112, 17.468]]}, "structure_after_r2SCAN": {"cell_angstrom": [10.5, 10.5, 30.0], "elements": "O O O Si O O Si O O Si Si Si O O Si Si O Si O Si O Si Si Si O O Si O Si O O O Si Si O O Si O O Si O O Si O O O O O O O O O O Si O Si Si O O Si O O O O O O O O Si O O O O O O O Hf Hf Hf Hf Hf Hf O Hf O Hf O O O O Hf O Hf O O O Hf O O Hf O O O O O O Hf Hf O O O O Hf Hf O O O O O O O O O O Hf O O O O O Hf Hf Hf Hf O Hf O Hf O O O O O Hf Ta O Ta O Sr O O O O Sr Ta Sr O O O O O O Sr Ta O O", "tags": "1001000010000011101111011111001000101000010000101111001100011000011101012112222121111112122211222211221111112121212121112122212122112222121212211111111111111111111111", "positions_angstrom": [[9.125, 4.092, 16.346], [1.394, 6.51, 7.723], [8.62, 4.161, 5.466], [1.797, 4.033, 11.795], [8.257, 10.079, 9.006], [5.277, 7.773, 5.938], [3.845, 8.242, 6.506], [9.301, 0.424, 6.904], [10.191, 9.655, 10.831], [4.896, 7.31, 9.216], [1.675, 0.043, 9.091], [8.517, 4.153, 8.594], [9.757, 8.275, 7.637], [2.667, 0.768, 8.054], [8.544, 9.731, 10.521], [0.662, 2.038, 13.978], [4.651, 4.725, 14.892], [6.628, 7.547, 6.792], [4.375, 6.131, 10.191], [3.794, 9.384, 11.162], [4.364, 10.301, 12.278], [9.818, 10.333, 12.3], [4.367, 3.67, 6.508], [8.494, 7.755, 12.476], [9.468, 6.498, 12.044], [2.818, 3.075, 11.088], [9.874, 5.715, 10.662], [3.086, 7.945, 11.736], [2.022, 5.938, 6.341], [6.277, 7.185, 8.358], [0.476, 4.6, 10.998], [3.202, 4.806, 6.374], [3.911, 0.792, 7.044], [8.727, 9.536, 7.555], [1.828, 1.435, 14.918], [3.847, 7.892, 8.11], [9.179, 5.653, 15.961], [3.892, 2.138, 6.086], [4.679, 3.568, 8.098], [0.535, 7.675, 8.444], [0.061, 2.708, 6.635], [9.781, 2.232, 14.755], [7.195, 4.681, 6.136], [7.486, 8.92, 6.724], [1.434, 8.998, 8.688], [0.747, 5.16, 5.624], [7.909, 8.345, 11.058], [3.81, 9.864, 6.263], [10.482, 6.924, 9.769], [8.355, 0.356, 11.717], [9.508, 8.936, 13.167], [7.008, 4.469, 13.682], [7.202, 4.192, 7.674], [10.064, 4.243, 6.285], [8.569, 4.975, 9.99], [3.84, 6.454, 11.74], [5.148, 2.332, 9.026], [7.341, 6.294, 6.075], [0.371, 0.977, 8.89], [3.782, 5.773, 15.802], [2.598, 10.308, 10.422], [2.702, 7.331, 5.751], [9.688, 4.899, 7.737], [8.979, 2.593, 8.71], [5.714, 4.137, 5.658], [1.206, 3.359, 13.176], [7.37, 7.384, 13.502], [5.771, 2.395, 10.4], [9.943, 1.676, 7.759], [5.01, 6.377, 12.795], [5.21, 1.019, 8.04], [4.925, 8.672, 10.171], [10.392, 1.43, 24.588], [10.13, 6.245, 17.238], [8.614, 4.985, 19.132], [1.642, 3.823, 22.572], [3.395, 5.24, 23.053], [1.642, 2.577, 24.16], [8.648, 7.822, 24.163], [10.238, 6.297, 19.368], [6.894, 5.241, 23.053], [8.887, 3.452, 20.4], [4.999, 9.928, 18.738], [8.64, 8.94, 20.456], [3.568, 4.976, 17.179], [3.536, 0.932, 19.196], [5.39, 4.816, 18.929], [8.654, 9.071, 22.58], [0.384, 0.83, 12.86], [1.644, 6.35, 22.773], [10.395, 10.486, 23.066], [1.646, 9.072, 22.58], [1.648, 3.783, 20.508], [3.272, 7.72, 20.265], [10.398, 9.118, 24.542], [3.394, 9.12, 24.536], [8.644, 2.575, 24.158], [3.392, 3.873, 24.528], [10.106, 6.412, 14.883], [6.952, 6.218, 19.413], [10.393, 3.871, 24.533], [5.143, 1.102, 22.769], [10.364, 10.173, 20.909], [1.916, 10.286, 18.722], [6.817, 10.276, 20.875], [3.57, 4.999, 20.852], [5.042, 8.762, 20.472], [3.591, 6.029, 19.016], [5.146, 6.354, 22.765], [10.388, 4.971, 20.979], [6.891, 3.872, 24.524], [3.283, 2.543, 20.373], [3.392, 10.488, 23.062], [7.082, 1.024, 19.217], [3.399, 6.678, 24.581], [6.805, 4.985, 20.989], [8.646, 1.098, 22.774], [0.821, 7.939, 18.535], [10.671, 2.576, 20.195], [3.01, 1.756, 17.433], [3.393, 1.432, 24.584], [6.797, 7.701, 20.77], [1.641, 1.1, 22.775], [5.141, 3.828, 22.57], [6.893, 10.489, 23.061], [8.525, 7.488, 18.929], [6.895, 6.678, 24.58], [5.321, 7.38, 18.665], [8.649, 3.823, 22.572], [8.646, 6.351, 22.769], [1.806, 0.374, 16.638], [5.27, 3.538, 20.489], [5.142, 2.578, 24.154], [5.147, 7.824, 24.159], [10.394, 6.676, 24.585], [10.395, 5.238, 23.058], [8.358, 10.063, 18.818], [1.645, 7.823, 24.164], [5.322, 2.041, 18.932], [6.896, 9.12, 24.533], [3.429, 10.217, 20.914], [5.145, 9.076, 22.577], [6.891, 1.431, 24.582], [1.459, 9.036, 20.324], [4.828, 8.647, 17.036], [7.348, 1.528, 16.367], [9.015, 2.189, 16.588], [4.902, 7.0, 15.785], [4.585, 2.1, 12.441], [1.621, 5.288, 19.078], [2.335, 6.344, 15.286], [7.616, 6.144, 15.895], [10.284, 0.785, 16.889], [5.05, 3.011, 16.733], [6.297, 5.927, 14.291], [8.757, 9.015, 16.734], [8.539, 2.35, 18.578], [2.569, 5.489, 12.166], [7.093, 2.444, 20.697], [0.91, 8.878, 15.909], [10.361, 7.686, 20.792], [6.418, 9.125, 16.401], [1.129, 7.314, 13.352], [1.265, 7.29, 16.722], [3.575, 9.791, 16.274], [3.014, 7.459, 17.509]]}, "run_times": ["melt and quench of 2 cells with the learned potential PET-MAD, 64 runs (166 atoms): 3,141 to 6,192 s each on 4 vCPUs (AMD EPYC).", "r²SCAN relaxation, 128 runs (166 atoms): 117 to 1,399 s each on 16 vCPUs (AMD EPYC, Intel Xeon).", "HSE06 single point, 4 runs (166 atoms): 472 to 750 s each on 16 vCPUs (AMD EPYC, Intel Xeon)."]}